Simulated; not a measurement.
{"formula": "Li2YPuTe4", "space_group": "P2/m", "property": "magnetic ground state among collinear orders", "method": {"name": "r²SCAN+rVV10", "program": "dft", "known_error": "On compounds of Ce, Yb and the actinides in our tests, it told rightly whether a magnet has a net moment or is an antiferromagnet in 29 of 41, and gave moments to 30 of 43 that have no magnetic order."}, "notes": ["The moments are spins alone, and a site's is that within a sphere whose radius is about 0.4 of its atom's shortest bond.", "The values with spin–orbit coupling rest on a further run, with no atom moved and the spins started along c. All the others leave it out. A small change in an actinide's spin doesn't show that the coupling matters little.", "A partly filled 5f shell has several states in r²SCAN, and a calculation can end in one that is up to 0.1 eV per atom above the lowest, with another gap and another ranking of the magnetic orders.", "The moments on plutonium are the spins alone, without the orbital moment, which opposes the spin and is usually as large or larger. The real moments on plutonium, and their order, may be quite different, or they may vanish. With five 5f electrons plutonium's real moment is about 1 μB at most, and with six it is zero, so a larger spin here doesn't mean a larger real moment.", "With moments on an open 5f shell, the gap in r²SCAN+rVV10 was typically one to two thirds of HSE06's in our tests, both without spin–orbit coupling, which may narrow them.", "With spin–orbit coupling a gap in r²SCAN+rVV10 is usually too narrow, so it needn't be nearer the real one than the gap without."], "caution": "Some of these results are doubtful; see the notes after them.", "values": {"magnetic_order": "antiferromagnetic", "kind_of_order_is_decided_in_this_method": true, "net_moment_μB_per_formula_unit": 0.0, "site_moments_μB": {"Pu": [4.95, -4.95]}, "with_spin_orbit": {"sizes_of_spin_moments_μB": {"Pu": 4.76}}, "without_it_on_the_same_k_points": {"sizes_of_spin_moments_μB": {"Pu": 4.95}}, "list_of_orders": [{"order": "the ground state's order (spins opposed in all of the Pu–Pu pairs at 4.39 Å, none at 7.45 Å and all at 7.56 Å)", "energy_meV_per_magnetic_atom": -4.5}, {"order": "spins opposed in all of the Pu–Pu pairs at 4.39 Å, all at 7.45 Å and none at 7.56 Å", "energy_meV_per_magnetic_atom": -3.9}, {"order": "spins opposed in all of the Pu–Pu pairs at 4.39 Å, all at 7.45 Å and all at 7.56 Å", "energy_meV_per_magnetic_atom": -3.7}, {"order": "spins opposed in all of the Pu–Pu pairs at 4.39 Å, none at 7.45 Å and none at 7.56 Å", "energy_meV_per_magnetic_atom": -2.6}, {"order": "parallel spins", "energy_meV_per_magnetic_atom": 0}]}, "structure": {"cell": {"a": 7.447, "b": 4.392, "c": 7.564, "beta": 110.03}, "sites": [["Li", "1a", 0, 0, 0], ["Li", "1f", 0, 0.5, 0.5], ["Y", "1e", 0.5, 0.5, 0], ["Pu", "1g", 0.5, 0, 0.5], ["Te", "2m", 0.2441, 0, 0.7518], ["Te", "2n", 0.2419, 0.5, 0.2423]], "relaxed_in": "r²SCAN+rVV10", "starting_structure": "a calculated one from the Alexandria database"}, "ground_state": {"method": "r²SCAN+rVV10", "program": "dft", "energy_above_hull_meV_per_atom": 5}, "notes_on_the_results": {"notes": ["By their coarse meshes of k-points, the list's energies can be several meV off.", "Spins are opposed in all of the Pu–Pu pairs at 4.39 Å. The spins form alternating (011) layers, 3.7 Å apart.", "This is the lowest state found from eight collinear starts. The list's distances and energies, per Pu, are from rougher runs with fewer k-points, on the structure relaxed from parallel spins. With the full k-points, and relaxed only where that promised a gain, this state lies 4.5 meV per Pu below parallel spins. Relaxing this order promised next to no gain, so its structure is the one to which the parallel start relaxed. The list leaves out further states, from −1.9 up."]}}